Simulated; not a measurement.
{"material": "amorphous SiO₂/largely crystalline HfO₂ with an oxide layer of 50% Ba and 50% Rb", "family": "dipole layers between amorphous silica and largely crystalline hafnia", "design": {"dopant": "Ba", "codopant": "Rb", "share": 50}, "added_cations_1e14_per_cm2": {"Ba": 3.63, "Rb": 3.63}, "method": "Learned potentials made this structure. NEP89 quenched the two films, and PET-MAD relaxed them, and then, with every mass set to 25 u, melted the middle of the stack at 5000 K, held it at 3200 K for 4.5 ps, cooled it to 1400 K in 9 ps and then to 100 K, and relaxed it. r²SCAN at 500 eV (PAW, Γ point, dipole correction) then relaxed it for up to 12 steps, towards 0.12 eV/Å. Atoms tagged 0 stayed where the potentials put them, and those tagged 2 moved as one body. The undoped stacks' and crystalline oxides' values were calculated beforehand in the DFT code, with the same PAW files. A threshold shift is the vacuum step of a blank, which is the same stack with a layer of HfO₂, less this stack's.", "check_against_measurements": "This method missed its check: for six elements, differences between mean shifts were 0.32 V off, where 0.25 was allowed and predicting no change gives 0.44. That supports a large change's direction, and not its size. The other quantities are unchecked. No measured shift was compared for Ba. No measured shift was compared for Rb.", "limits": "There is no silicon channel, gate metal or fixed charge, and the layer was put at the interface by hand. The potentials have no explicit long-range electrostatics. PET-MAD's energies favour large dipoles more than r²SCAN's do, so it probably exaggerates differences between layers. The slab's free faces can set its gap. The melt's height is fixed by an assumed volume for each oxide, which the added thickness mostly repeats.", "note": "This is one small glass. Its step scatters from glass to glass by 0.6 to 1.2 V, depending on the layer, so only the mean of many is a prediction. A state's shares are as the DFT code divides it among the atoms, and another division would give other shares.", "zero_of_the_shifts": "The blank only adds HfO₂ to HfO₂, which should shift nothing, yet its vacuum step lies 0.26 ± 0.05 V from that of the stack with no layer, for an unknown cause. So the zero of these shifts is unsure by about that much, and those from the blank were mostly more negative than the measured ones.", "threshold_shift_of_all_cells_V": {"mean": -1.64, "standard_error": 0.106, "cells": 126, "mean_from_the_stack_with_no_layer": -1.378}, "r2SCAN": {"vacuum_step_hafnia_less_silica_eV": 1.236, "slab_gap_eV": 2.323, "highest_filled_state_shares": {"Si": 0.0, "O": 0.92, "Hf": 0.05, "Ba": 0.01, "Rb": 0.01}, "lowest_empty_state_shares": {"Si": 0.3, "O": 0.67, "Hf": 0.0, "Ba": 0.01, "Rb": 0.03}, "threshold_shift_V": -3.258, "largest_force_left_eV_per_angstrom": 0.932, "dopants": {"Ba": {"effective_coordination_number": 4.3, "oxygen_bond_angstrom": 2.576, "share_of_its_oxygens_on_Si": 0.56, "share_of_its_oxygens_on_Hf": 0.44}, "Rb": {"effective_coordination_number": 6.27, "oxygen_bond_angstrom": 2.97, "share_of_its_oxygens_on_Si": 0.62, "share_of_its_oxygens_on_Hf": 0.38}}, "Si_O_Si_bridges": 46, "oxygens_on_one_Si": 5, "O_O_bonds": 0}, "structure_from_the_learned_potentials": {"cell_angstrom": [10.5, 10.5, 30.0], "elements": "Si O Si O Si O Si Si O O O Si O Si O O O Si O O O O Si O Si O O O O Si O O O O O O Si Si Si Si Si O O O O O Si O O O O O O O O O Si O O O Si Si O O O Si O Si O O Si Si O O Hf Hf O O Hf O Hf O O O O Hf Hf O Hf O Hf O O Hf O O O O O Hf O Hf O O O O Hf O O O O Hf O O Hf O O Hf Hf O O Hf O Hf Hf O Hf O O O Hf O O O Hf O O O O O O Hf Hf O O O Ba Ba Rb O Rb Rb Ba Ba O Rb O O", "tags": "01010000111111011111110110011001001011101000011110000010000101001101001012122112212112211222111221112121111122121111221112221212122122122212122211111111111111", "positions_angstrom": [[3.743, 9.258, 7.503], [2.787, 3.012, 13.787], [0.996, 9.025, 6.662], [6.162, 2.466, 11.029], [5.669, 6.847, 7.669], [3.729, 0.395, 7.717], [1.188, 6.043, 6.342], [9.689, 3.949, 6.111], [7.945, 6.559, 13.34], [1.87, 6.374, 12.692], [9.816, 4.044, 12.408], [8.738, 1.3, 9.581], [1.324, 7.768, 10.568], [10.406, 3.35, 11.079], [6.398, 7.084, 9.094], [5.794, 7.945, 12.705], [4.414, 5.177, 13.554], [8.581, 5.275, 12.346], [0.387, 4.487, 10.03], [8.604, 0.165, 10.757], [7.497, 4.075, 13.064], [1.123, 2.287, 11.263], [3.985, 4.706, 6.464], [4.006, 3.832, 11.338], [2.117, 0.998, 11.289], [5.349, 4.508, 5.538], [6.988, 3.467, 7.372], [9.096, 2.635, 10.397], [2.086, 0.171, 12.66], [10.188, 5.199, 8.776], [9.614, 4.097, 7.738], [10.042, 0.508, 13.015], [8.946, 6.193, 9.061], [3.477, 3.138, 6.702], [9.8, 6.396, 11.784], [4.702, 2.614, 8.784], [4.006, 3.712, 13.092], [7.375, 7.91, 12.545], [4.635, 2.613, 10.451], [4.295, 1.884, 7.399], [6.711, 2.742, 12.595], [2.595, 9.152, 6.354], [4.532, 5.652, 7.714], [8.241, 4.316, 5.405], [0.747, 9.041, 8.272], [3.67, 1.354, 10.871], [0.687, 7.188, 12.059], [8.009, 9.342, 13.067], [0.38, 8.575, 12.866], [8.18, 1.117, 6.367], [0.695, 7.567, 5.995], [9.844, 1.242, 8.377], [0.072, 10.287, 6.173], [0.232, 5.026, 5.525], [1.668, 10.435, 10.147], [2.716, 5.594, 5.938], [6.854, 4.629, 6.22], [5.634, 1.477, 6.587], [7.288, 1.22, 8.778], [5.324, 2.699, 13.446], [9.772, 1.103, 6.725], [8.588, 0.216, 12.414], [5.046, 8.304, 7.166], [3.22, 8.6, 8.896], [7.553, 5.371, 10.994], [7.727, 6.633, 10.003], [6.85, 6.189, 6.73], [1.698, 8.942, 9.554], [0.929, 5.877, 7.953], [10.278, 2.436, 5.927], [0.809, 10.007, 13.495], [7.044, 1.832, 7.282], [6.916, 8.103, 20.321], [3.022, 3.054, 22.582], [5.458, 1.273, 19.109], [1.773, 6.546, 24.168], [5.876, 4.8, 24.592], [1.285, 9.965, 18.826], [2.733, 10.089, 20.434], [0.626, 4.797, 24.595], [1.774, 3.048, 24.168], [4.14, 1.292, 20.886], [8.271, 3.047, 22.582], [6.893, 1.291, 20.709], [9.408, 6.552, 18.945], [9.685, 8.296, 23.064], [7.023, 3.048, 24.169], [6.904, 5.061, 20.203], [2.708, 2.987, 20.434], [0.629, 8.297, 24.588], [4.436, 8.3, 23.064], [5.55, 10.05, 22.779], [4.146, 4.759, 20.872], [5.259, 4.634, 18.983], [9.304, 3.306, 18.973], [0.628, 1.298, 24.591], [8.27, 6.551, 22.582], [9.382, 1.29, 20.73], [1.616, 1.296, 20.566], [5.359, 8.427, 18.986], [3.069, 4.802, 24.54], [8.148, 6.555, 20.517], [0.299, 6.545, 22.779], [4.002, 2.974, 18.853], [1.643, 4.799, 20.745], [9.436, 8.302, 20.989], [8.007, 10.052, 20.45], [9.273, 9.779, 18.912], [0.301, 3.048, 22.778], [3.02, 10.048, 22.58], [1.062, 10.108, 15.027], [9.686, 4.796, 23.065], [9.738, 1.336, 17.168], [6.568, 3.008, 18.983], [0.032, 1.323, 18.909], [4.34, 6.563, 18.977], [8.32, 1.302, 24.54], [1.772, 10.047, 24.165], [0.212, 8.285, 19.383], [1.648, 8.298, 20.771], [4.153, 8.308, 20.909], [9.686, 1.299, 23.064], [5.878, 1.298, 24.594], [7.022, 6.549, 24.167], [7.978, 3.055, 20.435], [3.07, 8.298, 24.539], [2.895, 6.565, 20.45], [3.07, 1.3, 24.533], [5.397, 4.69, 17.022], [8.317, 4.8, 24.537], [4.436, 4.8, 23.065], [9.427, 4.826, 20.988], [8.321, 8.299, 24.54], [8.27, 10.05, 22.583], [0.219, 4.823, 19.362], [5.55, 3.049, 22.78], [3.021, 6.549, 22.582], [5.879, 8.301, 24.591], [5.729, 1.272, 17.094], [0.297, 10.047, 22.778], [5.883, 8.142, 17.131], [4.438, 1.298, 23.063], [7.024, 10.049, 24.169], [5.549, 6.55, 22.777], [7.597, 1.407, 12.924], [6.638, 10.1, 18.945], [5.844, 6.408, 15.198], [3.93, 6.542, 11.455], [0.356, 2.513, 14.776], [1.29, 3.124, 18.782], [7.834, 3.306, 16.605], [5.716, 9.895, 10.489], [3.942, 2.663, 16.174], [7.77, 10.156, 16.654], [4.05, 10.029, 18.874], [2.632, 8.734, 16.566], [7.802, 7.949, 10.943], [1.429, 6.579, 18.877]]}, "structure_after_r2SCAN": {"cell_angstrom": [10.5, 10.5, 30.0], "elements": "Si O Si O Si O Si Si O O O Si O Si O O O Si O O O O Si O Si O O O O Si O O O O O O Si Si Si Si Si O O O O O Si O O O O O O O O O Si O O O Si Si O O O Si O Si O O Si Si O O Hf Hf O O Hf O Hf O O O O Hf Hf O Hf O Hf O O Hf O O O O O Hf O Hf O O O O Hf O O O O Hf O O Hf O O Hf Hf O O Hf O Hf Hf O Hf O O O Hf O O O Hf O O O O O O Hf Hf O O O Ba Ba Rb O Rb Rb Ba Ba O Rb O O", "tags": "01010000111111011111110110011001001011101000011110000010000101001101001012122112212112211222111221112121111122121111221112221212122122122212122211111111111111", "positions_angstrom": [[3.743, 9.258, 7.503], [2.642, 2.886, 13.586], [0.996, 9.025, 6.662], [6.143, 2.487, 10.983], [5.669, 6.847, 7.669], [3.729, 0.395, 7.717], [1.188, 6.043, 6.342], [9.689, 3.949, 6.111], [7.962, 6.556, 13.308], [1.795, 6.677, 12.84], [9.805, 4.058, 12.396], [8.736, 1.305, 9.59], [1.316, 7.801, 10.576], [10.379, 3.355, 11.068], [6.398, 7.084, 9.094], [5.772, 7.911, 12.624], [4.137, 5.173, 13.506], [8.583, 5.278, 12.321], [0.385, 4.495, 10.028], [8.647, 0.19, 10.787], [7.477, 4.061, 13.01], [1.082, 2.285, 11.179], [3.985, 4.706, 6.464], [3.959, 3.857, 11.283], [2.099, 1.023, 11.246], [5.349, 4.508, 5.538], [6.988, 3.467, 7.372], [9.058, 2.67, 10.374], [2.029, 0.184, 12.595], [10.188, 5.199, 8.776], [9.614, 4.097, 7.738], [9.99, 0.582, 13.14], [8.946, 6.193, 9.061], [3.477, 3.138, 6.702], [9.829, 6.396, 11.767], [4.702, 2.614, 8.784], [3.873, 3.677, 13.05], [7.351, 7.895, 12.534], [4.606, 2.628, 10.436], [4.295, 1.884, 7.399], [6.664, 2.746, 12.543], [2.595, 9.152, 6.354], [4.532, 5.652, 7.714], [8.241, 4.316, 5.405], [0.747, 9.041, 8.272], [3.658, 1.36, 10.849], [0.613, 7.317, 12.069], [7.951, 9.345, 13.063], [0.184, 8.739, 12.725], [8.18, 1.117, 6.367], [0.695, 7.567, 5.995], [9.844, 1.242, 8.377], [0.072, 10.287, 6.173], [0.232, 5.026, 5.525], [1.669, 10.469, 10.085], [2.716, 5.594, 5.938], [6.854, 4.629, 6.22], [5.634, 1.477, 6.587], [7.288, 1.22, 8.778], [5.264, 2.759, 13.377], [9.772, 1.103, 6.725], [8.576, 0.224, 12.457], [5.046, 8.304, 7.166], [3.22, 8.6, 8.896], [7.565, 5.364, 10.966], [7.729, 6.639, 10.0], [6.85, 6.189, 6.73], [1.706, 8.962, 9.551], [0.929, 5.877, 7.953], [10.278, 2.436, 5.927], [0.778, 10.049, 13.484], [7.044, 1.832, 7.282], [6.453, 7.186, 19.843], [2.54, 2.14, 22.081], [4.995, 0.365, 18.694], [1.292, 5.632, 23.667], [5.395, 3.886, 24.091], [0.82, 9.054, 18.319], [2.247, 9.177, 19.932], [0.145, 3.883, 24.094], [1.292, 2.134, 23.667], [3.656, 0.385, 20.4], [7.79, 2.134, 22.081], [6.43, 0.387, 20.251], [8.924, 5.636, 18.408], [9.204, 7.382, 22.563], [6.542, 2.134, 23.668], [6.437, 4.172, 19.679], [2.229, 2.081, 19.93], [0.147, 7.383, 24.088], [3.954, 7.386, 22.563], [5.069, 9.136, 22.278], [3.656, 3.834, 20.361], [4.779, 3.704, 18.511], [8.827, 2.409, 18.455], [0.147, 0.385, 24.09], [7.789, 5.637, 22.081], [8.913, 0.385, 20.212], [1.131, 0.399, 20.034], [4.875, 7.53, 18.57], [2.588, 3.888, 24.039], [7.683, 5.647, 20.019], [-0.182, 5.631, 22.278], [3.53, 2.03, 18.357], [1.159, 3.88, 20.245], [8.978, 7.388, 20.467], [7.558, 9.143, 19.967], [8.804, 8.882, 18.401], [-0.18, 2.135, 22.277], [2.538, 9.134, 22.08], [1.301, 10.004, 14.929], [9.204, 3.882, 22.564], [9.298, 0.44, 16.644], [6.095, 2.088, 18.521], [-0.428, 0.384, 18.405], [3.878, 5.655, 18.495], [7.839, 0.388, 24.039], [1.291, 9.133, 23.664], [-0.244, 7.373, 18.858], [1.172, 7.379, 20.253], [3.667, 7.4, 20.408], [9.205, 0.385, 22.563], [5.396, 0.384, 24.093], [6.54, 5.635, 23.666], [7.524, 2.153, 19.943], [2.589, 7.384, 24.038], [2.417, 5.646, 19.943], [2.588, 0.386, 24.032], [4.939, 3.759, 16.564], [7.836, 3.886, 24.036], [3.954, 3.886, 22.564], [8.948, 3.914, 20.479], [7.84, 7.385, 24.039], [7.788, 9.136, 22.082], [-0.256, 3.914, 18.867], [5.068, 2.135, 22.279], [2.539, 5.635, 22.081], [5.397, 7.387, 24.09], [5.288, 0.338, 16.638], [-0.184, 9.134, 22.277], [5.45, 7.278, 16.716], [3.956, 0.384, 22.562], [6.542, 9.135, 23.668], [5.068, 5.637, 22.276], [7.52, 1.397, 12.892], [6.16, 9.195, 18.508], [5.956, 5.487, 15.158], [3.846, 6.599, 11.526], [0.156, 2.452, 15.042], [0.826, 2.234, 18.228], [7.316, 2.296, 16.169], [5.731, 9.891, 10.511], [3.413, 1.522, 15.733], [7.261, 9.255, 16.231], [3.586, 9.136, 18.402], [2.426, 7.714, 15.777], [7.829, 7.944, 10.938], [0.957, 5.65, 18.362]]}, "run_times": ["melt and quench of 2 cells with the learned potential PET-MAD, 64 runs (158 atoms): 2,030 to 7,822 s each on 4 vCPUs (AMD EPYC, Intel Xeon).", "r²SCAN relaxation, 126 runs (158 atoms): 132 to 1,208 s each on 16 vCPUs (AMD EPYC, Intel Xeon).", "HSE06 single point, 4 runs (158 atoms): 403 to 913 s each on 16 vCPUs (AMD EPYC, Intel Xeon)."]}